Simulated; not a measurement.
{"formula": "Y3Bi2As", "space_group": "I4/mmm", "property": "electric field gradients and quadrupole couplings", "method": {"name": "r²SCAN+rVV10", "program": "dft", "known_error": "In our tests on 74 crystals, 83 quadrupole couplings of various elements lay typically 10% from the measured ones, and within 25% four times in five, though small ones can be far off."}, "notes": ["The gradients are for atoms at rest. Vzz is the tensor's principal value of largest size. A coupling is the size of eQVzz/h, for the isotope's tabulated quadrupole moment Q (Stone, IAEA, INDC(NDS)-0833, 2021, and for Bi arXiv:2503.19488). A site's number counts its element's sites in the structure's order. The gradients are calculated with harder PAW data than usual, which can change the gradients at elements other than Bi by about a tenth.", "Spin–orbit coupling is left out, which can move the gradients at and beside Bi. In our tests it moved some heavy elements' by next to nothing, and Bi's in Bi₂Se₃ by over half."], "caution": "Some of these results are doubtful; see the notes after them.", "values": {"sites": {"Y1": {"Vzz_1e21_V_per_m2": -2.41, "asymmetry": 0.0}, "Y2": {"Vzz_1e21_V_per_m2": 0.44, "asymmetry": 0.0}, "Bi": {"Vzz_1e21_V_per_m2": 3.67, "asymmetry": 0.0, "Vzz_axis": "along c (towards a neighbouring Y)", "isotope": "209Bi", "quadrupole_coupling_size_MHz": 37.5, "highest_NQR_line_MHz": 6.24}, "As": {"Vzz_1e21_V_per_m2": -4.88, "asymmetry": 0.0, "isotope": "75As", "quadrupole_coupling_size_MHz": 36.7, "highest_NQR_line_MHz": 18.4}}}, "structure": {"cell": {"a": 4.345, "c": 18.38}, "sites": [["Y", "2a", 0, 0, 0], ["Y", "4e", 0, 0, 0.3434], ["Bi", "4e", 0, 0, 0.1689], ["As", "2b", 0, 0, 0.5]], "relaxed_in": "r²SCAN+rVV10", "starting_structure": "a calculated one from the Alexandria database"}, "ground_state": {"method": "r²SCAN+rVV10", "program": "dft", "energy_above_hull_meV_per_atom": 51, "magnetic_order": "none"}, "notes_on_the_results": {"notes": ["At Bi, a coarser mesh of k-points changes the gradient by 6%.", "By Löwdin's projections, Bi's p orbital along the axis of Vzz holds 1.32 electrons, and the two across it 1.31 each on average. These counts move charge from anions to cations, so they compare only between sites with like neighbours, and to about 0.03 electron. In our tests an imbalance of under 0.2 electron followed the gradient poorly.", "At Y1, Y2 and As, a coarser mesh of k-points may change the gradient by up to a quarter, or by 0.04 × 10²¹ V/m² where it is small."]}, "run_times": {"this_property": ["r²SCAN+rVV10 single point with electric field gradients (6 atoms, 2,352 k-points, 800 eV cutoff): 16 s on 16 vCPUs (AMD EPYC).", "r²SCAN+rVV10 single point with electric field gradients (6 atoms, 1,125 k-points, 800 eV cutoff): 53 s on 4 vCPUs (Intel Xeon).", "r²SCAN+rVV10 single point (6 atoms, 512 k-points): 21 s on 4 vCPUs (Intel Xeon).", "Together these used 9.2 vCPU-minutes."]}}